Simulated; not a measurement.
{"formula": "SrCa2Te3", "space_group": "Immm", "property": "band gap under pressure", "method": {"name": "r²SCAN+rVV10, from cells of slightly less and more volume with the shape and atoms relaxed, at 0 K", "program": "dft", "known_error": "In our tests of r²SCAN on nine mostly stiff crystals without moments, the gap's dE/d ln V was on average 1.0 eV from the measured one and its dE/dP 7 meV per GPa, though a soft crystal's error per GPa can be many times that."}, "notes": ["The slopes leave out spin–orbit coupling, which can change them.", "The remaining notes are on the crystal's structure and ground state.", "The gap in r²SCAN+rVV10 is typically 20 to 30% too narrow, by our tests.", "With spin–orbit coupling a gap in r²SCAN+rVV10 is usually too narrow, so it needn't be nearer the real one than the gap without."], "structure": {"cell": {"a": 4.561, "b": 6.472, "c": 13.688}, "sites": [["Sr", "2a", 0, 0, 0], ["Ca", "4i", 0, 0, 0.3345], ["Te", "2d", 0.5, 0, 0.5], ["Te", "4j", 0.5, 0, 0.1738]], "relaxed_in": "r²SCAN+rVV10", "starting_structure": "a calculated one from the Alexandria database"}, "values": {"gap_slope_with_pressure_meV_per_GPa": -68.0, "gap_slope_with_log_volume_eV": 2.7, "least_direct_gap_slope_with_log_volume_eV": 1.49, "hydrostatic_bulk_modulus_GPa": 39.7}, "ground_state": {"method": "r²SCAN+rVV10", "program": "dft", "energy_above_hull_meV_per_atom": 11, "band_gap_eV": 1.94, "band_gap_with_spin_orbit_eV": 1.67, "magnetic_order": "none"}, "notes_on_the_results": {"notes": ["With 2% less and more volume (steps of 0.02 in ln V), and the shape and atoms relaxed, the pressure changes by +0.83 and −0.76 GPa, which is a bulk modulus of 39.7 GPa. Each 1% of volume changes a by 0.33%, b by 0.34% and c by 0.33%.", "The r²SCAN+rVV10 gap changes by −55 meV when squeezed and by +53 meV when stretched, so dE/d ln V is 2.70 eV and dE/dP is −68.0 meV per GPa.", "The least direct gap changes by −31 meV when squeezed and by +29 meV when stretched, so its dE/d ln V is 1.49 eV and its dE/dP is −37.5 meV per GPa."]}, "run_times": {"this_property": ["r²SCAN+rVV10 relaxation in a fixed cell, 6 runs (6 atoms, 192 k-points): from 6 s (1 step) to 11 s (3 steps) on 16 vCPUs (AMD EPYC), summing to 52 s.", "r²SCAN+rVV10 single point with band energies, 3 runs (6 atoms, 48 k-points, bands at 47 k-points): 10 to 15 s each on 4 vCPUs (AMD EPYC), summing to 39 s.", "Together these used 16 vCPU-minutes."]}}